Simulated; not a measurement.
{"reaction": "[Mg(vinyl)2]2 → 2 Mg(vinyl)2", "what": "Splitting the dimer of divinylmagnesium, in the gas", "ligands": {"vinyl": "vinyl"}, "about": "Each species is calculated as one uncharged molecule in vacuum, in its lowest form found, whatever its form in a real solid, liquid or vapour. Molecules are chosen to fill series, and some have never been made.", "series": ["Splitting the dimer of MgZ2, in the gas"], "method": {"program": "The DFT code, in Gaussian basis sets, with all electrons and scalar relativity (X2C).", "structures": "Shapes, conformers and spins were searched with the learned potential OrbMol-v2. The lowest few of each spin were then relaxed in PBE0-D3(BJ), which also gave the harmonic vibrations. That used x2c-TZVPPall on C and H, and the energies' basis on other atoms.", "energies": "Single points on those structures, each with a search for lower electronic states, in x2c-TZVPPall (quadruple zeta from K on) with added diffuse functions, and with no counterpoise correction. Open shells are unrestricted, and so is a singlet where that lowers it. Each species has the spin that is lowest in ωB97M-V, which is the main method. ωB97M(2) is a double hybrid.", "CCSD(T)": "On restricted Hartree–Fock orbitals, in x2c-TZVPPall, plus MP2's change on going to x2c-QZVPPall with added diffuse functions. Hf to Hg instead have cc-pwCVTZ-PP and cc-pwCVQZ-PP, with core potentials. The valence is correlated, with any shells just under it, and the rest is frozen. It isn't extrapolated to a complete basis.", "thermal_terms": "An ideal gas at 1 bar, of rigid rotors with PBE0-D3(BJ)'s unscaled harmonic vibrations. The entropy of modes under about 100 cm⁻¹ is damped by Grimme's formula. Only one conformer counts, so entropies and free energies of floppy molecules are rough. All the methods share these terms, and the spin–orbit shift.", "charges_and_bond_orders": "Intrinsic charges and spin populations come from the DFT code's own form of intrinsic atomic orbitals, and bond orders are Wiberg–Mayer indices in similar orbitals.", "spin_orbit_coupling": "Only degenerate radicals' first-order lowering is counted, from their PBE0 orbitals, or for a free atom from the DFT code's built-in PBE atom."}, "check_against_measurements": "This reaction counts as unchecked, as the check had too few cases like it. On 20 measured enthalpies of splitting dimers (halides of Li, Na, K, Al, Ga, In, Sn and Fe, and Al2Me6), ωB97M-V is off by a mean of 5 kJ/mol (3.1%), and passes the marks that were set beforehand.", "check_of_the_search": "Of 139 random reactions that were searched again, with 2.5 times the effort and other random starts, 0 of 263 species and 2 of 32 saddles came out over 4 kJ/mol lower. The largest fall in a barrier was 41 kJ/mol (13%). The reaction enthalpies moved by a mean of 0.1 kJ/mol (0.04%). That leaves out 1 whose repeat hadn't ended.", "products_less_reactants": {"enthalpy_at_298_K_kJ_per_mol": {"ωB97M-V": 138.9, "PBE0-D3(BJ)": 143.4, "r²SCAN-D4": 151.3, "ωB97M(2)": 137.4, "CCSD(T)": 145.4}, "agreement": "The 5 values agree on its sign. They span 14 kJ/mol, or 10% of ωB97M-V's.", "its_parts_kJ_per_mol": {"ωB97M-V electronic energy": 144.0, "spin–orbit shift": 0.0, "PBE0-D3(BJ) zero-point energy": -5.4, "heating to 298 K": 0.3}, "PBE0-D3(BJ)_entropy_at_298_K_J_per_mol_K": 197, "ωB97M-V_Gibbs_energy_at_1_bar_kJ_per_mol": {"298 K": 80, "500 K": 39, "700 K": -1}, "D3(BJ)_dispersion's_part_of_PBE0's_value_kJ_per_mol": 17.8}, "ceilings_on_the_rate": {"method": "A rough ceiling, as no path was searched: the equilibrium constant, times the rate at which the two products would rejoin if every collision of hard spheres 5 Å across did so, and at most kT/h. A barrier to rejoining, a change of spin or the need to line up makes the real rate lower, perhaps by powers of ten. It's the forward rate alone, in the high-pressure limit, so a small molecule at a reactor's pressure can be far slower, and a surface far faster. The rates aren't checked against measurements, and an error of 10 kJ/mol changes one 8-fold at 300 °C. The methods share their entropies, whose error can be tenfold too, and isn't in the spread.", "200 °C": {"log10_of_the_rate_per_s": {"ωB97M-V": 4.6, "PBE0-D3(BJ)": 4.1, "r²SCAN-D4": 3.2, "ωB97M(2)": 4.7, "CCSD(T)": 3.9}, "spread_across_methods_in_powers_of_ten": 1.5, "in_ωB97M-V": {"set_by": "the products' parting", "ΔH_kJ_per_mol": 136, "log10_of_the_prefactor_of_exp(−ΔH/RT)_per_s": 19.6}}, "300 °C": {"log10_of_the_rate_per_s": {"ωB97M-V": 7.2, "PBE0-D3(BJ)": 6.8, "r²SCAN-D4": 6.1, "ωB97M(2)": 7.4, "CCSD(T)": 6.6}, "spread_across_methods_in_powers_of_ten": 1.3, "in_ωB97M-V": {"set_by": "the products' parting", "ΔH_kJ_per_mol": 135, "log10_of_the_prefactor_of_exp(−ΔH/RT)_per_s": 19.5}}, "400 °C": {"log10_of_the_rate_per_s": {"ωB97M-V": 9.1, "PBE0-D3(BJ)": 8.7, "r²SCAN-D4": 8.1, "ωB97M(2)": 9.2, "CCSD(T)": 8.6}, "spread_across_methods_in_powers_of_ten": 1.1, "in_ωB97M-V": {"set_by": "the products' parting", "ΔH_kJ_per_mol": 133, "log10_of_the_prefactor_of_exp(−ΔH/RT)_per_s": 19.4}}}, "species": [{"species": "[Mg(vinyl)2]2", "name": "divinylmagnesium dimer", "formula": "C8H12Mg2", "spin": "singlet", "starts_relaxed": {"by the learned potential": 88, "by DFT, until clearly higher": 5}, "in_PBE0-D3(BJ)": {"bonds_to_the_centre": [{"ligand": "vinyl", "count": 2, "distances_Å": {"Mg–C": 2.072}, "bond_order": 0.46, "relaxed_force_constant_N_per_m": 172, "ligand's_intrinsic_charge_e": -0.71}, {"ligand": "vinyl", "count": 2, "binds": "bridging", "distances_Å": {"Mg–C": [2.194, 2.312]}, "sum_of_those_bonds'_orders": 0.39, "ligand's_intrinsic_charge_e": -0.76}], "angles_degrees": {"C–Mg–C": [96, 123, 141]}, "distance_between_the_centres_Å": 2.883, "bond_order_between_the_centres": 0.0, "centre's_charge_e": {"intrinsic": 1.46, "Bader": 1.63}, "dipole_moment_D": 2.36, "highest_filled_level_eV": -6.74, "orbital_gap_eV": 5.02, "zero_point_energy_kJ_per_mol": 434.0, "entropy_at_298_K_J_per_mol_K": 524, "strongest_harmonic_infrared_bands_[cm⁻¹,km/mol]": [[355, 124], [410, 100], [455, 145], [569, 205], [3137, 150]], "atoms_Å": "Mg 0.000 0.000 0.000; C -1.757 -2.100 1.132; C -0.868 -1.162 1.479; H -2.039 -2.281 0.095; H -2.263 -2.746 1.851; H -0.685 -1.093 2.554; C 2.472 1.544 -1.178; C 1.495 1.585 -0.256; H 2.419 0.892 -2.057; H 3.387 2.133 -1.131; H 1.708 2.281 0.559; Mg 0.078 2.056 -2.021; C -0.055 -1.065 -2.358; C -0.789 0.046 -2.172; H -0.449 -2.004 -2.743; H 1.018 -1.100 -2.140; H -1.839 -0.086 -2.446; C 0.725 4.914 -2.471; C -0.158 3.962 -2.795; H 1.572 4.722 -1.811; H 0.666 5.940 -2.834; H -0.955 4.299 -3.463"}}, {"species": "Mg(vinyl)2", "name": "divinylmagnesium", "formula": "C4H6Mg", "spin": "singlet", "starts_relaxed": {"by the learned potential": 32, "by DFT, until clearly higher": 2}, "in_PBE0-D3(BJ)": {"bonds_to_the_centre": [{"ligand": "vinyl", "count": 2, "distances_Å": {"Mg–C": 2.072}, "bond_order": 0.46, "relaxed_force_constant_N_per_m": 172, "ligand's_intrinsic_charge_e": -0.71}], "angles_degrees": {"C–Mg–C": [178]}, "centre's_charge_e": {"intrinsic": 1.41, "Bader": 1.59}, "dipole_moment_D": 0.21, "highest_filled_level_eV": -6.78, "orbital_gap_eV": 6.12, "zero_point_energy_kJ_per_mol": 214.3, "entropy_at_298_K_J_per_mol_K": 361, "strongest_harmonic_infrared_bands_[cm⁻¹,km/mol]": [[387, 96], [638, 110], [989, 86], [3088, 78], [3148, 69]], "atoms_Å": "Mg 0.000 0.000 0.000; C -1.532 -2.592 -0.010; C -1.366 -1.427 0.625; H -2.247 -3.349 0.312; H -0.961 -2.867 -0.895; H -2.012 -1.297 1.497; C 2.238 1.978 0.287; C 1.404 1.405 -0.588; H 2.983 2.721 0.003; H 2.230 1.741 1.350; H 1.534 1.745 -1.618"}}], "notes_on_the_results": {"remarks": ["The dimer is bridged by 2 vinyl."]}, "run_times": ["search over shapes, conformers and spins, with the learned potential OrbMol-v2, 2 runs (11 to 22 atoms): 76 to 586 s each on 4 vCPUs (AMD EPYC).", "PBE0-D3(BJ) relaxations and vibrations, in the DFT code (22 atoms): 582 s on 8 vCPUs (AMD EPYC).", "single points in four functionals, with PBE0's charges and bond orders, in the DFT code (22 atoms): 132 s on 8 vCPUs (AMD EPYC).", "PBE0-D3(BJ) relaxations and vibrations, in the DFT code (11 atoms): 97 s on 4 vCPUs (AMD EPYC).", "single points in four functionals, with PBE0's charges and bond orders, in the DFT code (11 atoms): 68 s on 4 vCPUs (AMD EPYC).", "CCSD(T) in a triple-zeta basis, and MP2 in a quadruple-zeta one, in the DFT code (22 atoms): 579 s on 32 vCPUs (AMD EPYC).", "CCSD(T) in a triple-zeta basis, and MP2 in a quadruple-zeta one, in the DFT code (11 atoms): 54 s on 8 vCPUs (AMD EPYC)."]}